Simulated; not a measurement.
{"formula": "Be2Si2As3P", "space_group": "C2", "property": "surface energy and band edges", "of": {"face": "(1 0 0)", "termination": "half a plane of As, with BeSi at 1.34 Å beneath it as cut"}, "method": {"name": "r²SCAN on a slab, with HSE06 for the band edges that are marked so", "program": "dft", "known_error": "In our tests on ten faces, ionisation energies were on average 0.4 eV off in HSE06 and 0.8 in r²SCAN, and up to 1.1 and 1.7 too low (MgO), and seven faces' affinities 0.3 and 0.4 eV off on average, and up to 0.9 and 1.2; the surface energy is untested."}, "notes": ["The band edges are the crystal's own, and leave out the face's states in the gap.", "The cut leaves half of one plane on each side, and a face that ends in a whole plane can have very different values.", "The cut breaks 7.2 Be–As (2.25 Å) and 7.2 Si–As (2.35 Å) bonds per nm², for the two new faces together.", "The slab is bare and stoichiometric. A learned potential (PET-OMat) chose its cut and starting positions, from which r²SCAN relaxed it, with its middle held. A reconstruction may have been missed.", "The remaining notes are on the crystal's structure and ground state.", "The gap in r²SCAN is typically 20 to 30% too narrow, by our tests."], "structure": {"cell": {"a": 11.766, "b": 5.283, "c": 5.275, "beta": 116.52}, "sites": [["Be", "4c", 0.1219, 0, 0.8638], ["Si", "4c", 0.1232, 0.5138, 0.379], ["As", "2a", 0, 0.2419, 0], ["As", "4c", 0.25, 0.2577, 0.7682], ["P", "2b", 0, 0.7697, 0.5]], "relaxed_in": "r²SCAN", "starting_structure": "a calculated one from the Open Quantum Materials Database", "slab": {"atoms": 64, "thickness_A": 21.1, "surface_cell": {"a": 5.28, "b": 10.55, "gamma": 90.0}}}, "values": {"surface_energy_J_per_m2": 1.29, "ionisation_energy_eV": 5.69, "electron_affinity_eV": 4.43, "ionisation_energy_hse06_eV": 5.91, "electron_affinity_hse06_eV": 4.31, "gap_at_face_eV": 0.71, "empty_surface_states_below_conduction_bottom_eV": 0.55, "tensile_surface_stress_averaged_over_directions_N_per_m": 1.2, "outer_atoms_move_out_from_slab_middle_A": {"As": 0.06}}, "ground_state": {"method": "r²SCAN", "program": "dft", "energy_above_hull_meV_per_atom": 4, "magnetic_order": "none"}, "run_times": {"this_property": ["The learned potential PET-OMat, first guess at the structure, which DFT may not use (8 atoms): 9 s on 4 vCPUs (AMD EPYC).", "The learned potential PET-OMat, screening and relaxations of candidate slabs, 3 runs (at most 128 atoms): from 50 s (1 face) to 4.5 min (15 faces) on 16 vCPUs (AMD EPYC), summing to 6.8 min.", "r²SCAN single point, 25 runs: from 13 s (24 atoms, 16 k-points, cell with vacuum) to 3.5 min (80 atoms, 54 k-points, cell with vacuum) on 16 vCPUs (AMD EPYC), summing to 20 min.", "r²SCAN single point, 8 runs: from 11 s (8 atoms, 112 k-points) to 38 s (16 atoms, 120 k-points) on 4 vCPUs (AMD EPYC), summing to 2.9 min.", "r²SCAN relaxation in a fixed cell, 8 runs (cell with vacuum): from 13 s (24 atoms, 9 k-points, 5 steps) to 1.9 min (80 atoms, 12 k-points, 6 steps) on 16 vCPUs (AMD EPYC), summing to 5.3 min.", "r²SCAN single point with band energies, 4 runs (cell with vacuum): from 49 s (40 atoms, 25 k-points, bands at 20 k-points) to 2.0 min (80 atoms, 15 k-points, bands at 17 k-points) on 16 vCPUs (AMD EPYC), summing to 5.3 min.", "r²SCAN single point with band energies, 2 runs (8 atoms, bands at 1 k-point): 7 s (48 k-points) and 10 s (5×5×5 k-mesh) on 4 vCPUs (AMD EPYC).", "HSE06 single point with band energies, 2 runs (8 atoms, 5×5×5 k-mesh, bands at 1 k-point): 25 to 43 s each on 16 vCPUs.", "HSE06 single point, 4 runs (cell with vacuum): from 35 s (24 atoms, 9 k-points) to 2.1 min (48 atoms, 8 k-points) on 16 vCPUs (AMD EPYC), summing to 5.0 min.", "Together these used 12 vCPU-hours.", "These runs were for 6 cuts of its faces together."]}}